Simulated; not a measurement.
{"formula": "CsPrS2", "space_group": "R-3m", "property": "Seebeck coefficient against doping and temperature", "of": {"carriers": "holes"}, "method": {"name": "Boltzmann equation at a constant relaxation time, on HSE06's bands without spin–orbit coupling, as our own script fitted them to its levels and r²SCAN's", "program": "Our DFT code and BoltzTraP2 26.3.1", "known_error": "In our only tests with gaps over 1 eV in r²SCAN, on three oxides and TiCoSb, whose gaps reach 2.2 eV, it fell short of all 14 measured coefficients, typically by a third. Those tests were with spin–orbit coupling. Our checks add no k-points between the lines that a note describes, so a value can occasionally be off by several times what they show, above all where many bands cross near an edge, as in a supercell."}, "notes": ["Each mass is that of one parabolic band with as many holes and the same conductivity or Seebeck coefficient.", "The values without an axis are for grains of all orientations side by side.", "While one sign of carrier conducts, the coefficient depends on how the relaxation time changes with energy, and not on its length. The second set of values has scattering in proportion to the density of states, which in doped crystals missed measurements by more, nearly always falling short, and sometimes had the wrong sign.", "Doping only moves the Fermi level in the static crystal's bands, which is crude at 10²¹ per cm³. Phonon drag and polarons are left out, and whether the crystal can be so doped or so heated isn't calculated.", "The remaining notes are on the crystal's structure and ground state.", "Pr is calculated as trivalent, with its 4f electrons held in the core, so their moment and levels are left out. Its PAW file is pslibrary's, regenerated with an added f projector that was set by agreement with VASP.", "The gap in r²SCAN+rVV10 is usually too narrow, but the 4f levels that are left out, above all Pr's and Tb's, can really lie inside a wide gap, and make the real one narrower still."], "caution": "Some of these results are doubtful; see the notes after them.", "structure": {"cell": {"a": 4.242, "c": 24.194}, "sites": [["Cs", "3a", 0, 0, 0], ["Pr", "3b", 0, 0, 0.5], ["S", "6c", 0, 0, 0.23]], "relaxed_in": "r²SCAN+rVV10", "starting_structure": "a calculated one from the Materials Project"}, "values": {"net_doping_per_cm3": [1e+18, 1e+19, 1e+20, 1e+21], "seebeck_coefficient_microvolt_per_K": {"300 K": [583, 387, 205, 99], "600 K": [721, 523, 330, 167], "900 K": [793, 595, 398, 215]}, "seebeck_coefficient_with_scattering_by_density_of_states_microvolt_per_K": {"300 K": [510, 313, 128, 8], "600 K": [619, 421, 228, 75], "900 K": [695, 497, 302, 132]}, "seebeck_coefficient_by_axis_microvolt_per_K": {"a": {"300 K": [582, 385, 202, 90], "600 K": [714, 516, 323, 161], "900 K": [789, 590, 394, 212]}, "c": {"300 K": [598, 403, 232, 153], "600 K": [770, 572, 378, 198], "900 K": [818, 620, 422, 227]}}, "conductivity_over_relaxation_time_1e18_per_ohm_m_s": {"300 K": [0.028, 0.28, 2.6, 19], "600 K": [0.02, 0.2, 1.9, 16], "900 K": [0.016, 0.16, 1.6, 15]}, "conductivity_over_relaxation_time_by_axis_1e18_per_ohm_m_s": {"a": {"300 K": [0.038, 0.38, 3.6, 24], "600 K": [0.026, 0.26, 2.5, 21], "900 K": [0.021, 0.2, 2.0, 18]}, "c": {"300 K": [0.0078, 0.078, 0.73, 8.0], "600 K": [0.0077, 0.077, 0.77, 8.0], "900 K": [0.0074, 0.074, 0.74, 7.3]}}, "fermi_level_below_the_valence_band_top_eV": {"300 K": [-0.11, -0.05, 0.02, 0.13], "600 K": [-0.29, -0.17, -0.05, 0.09], "900 K": [-0.51, -0.33, -0.15, 0.05]}, "conductivity_mass_in_electron_masses": {"300 K": [1.0, 1.0, 1.1, 1.5], "600 K": [1.4, 1.4, 1.4, 1.7], "900 K": [1.7, 1.7, 1.8, 1.9]}, "seebeck_mass_in_electron_masses": {"300 K": [2.0, 2.0, 2.2, 3.5], "600 K": [2.9, 2.9, 3.0, 3.6], "900 K": [3.4, 3.4, 3.4, 3.6]}, "highest_power_factor_over_relaxation_time_1e10_W_per_m_K2_s": {"300 K": 18, "600 K": 46, "900 K": 67}, "doping_at_that_power_factor_per_cm3": {"300 K": 1e+21, "600 K": 1e+21, "900 K": 1e+21}, "seebeck_coefficient_at_that_power_factor_microvolt_per_K": {"300 K": 99, "600 K": 167, "900 K": 215}, "with_a_coefficient_of_at_least_100_microvolt_per_K": {"highest_power_factor_over_relaxation_time_1e10_W_per_m_K2_s": {"300 K": 18}, "doping_at_that_power_factor_per_cm3": {"300 K": 9e+20}, "seebeck_coefficient_at_that_power_factor_microvolt_per_K": {"300 K": 101}}, "gap_of_these_bands_eV": 3.01}, "ground_state": {"method": "r²SCAN+rVV10", "program": "our DFT code", "energy_above_hull_meV_per_atom": 0, "magnetic_order_without_4f_moments": "none"}, "notes_on_the_results": {"notes": ["The bands are r²SCAN's, corrected by a fit to HSE06's own levels at 56 k-points. Near the edges the fit misses a point that is left out of it by about 1 meV, on average.", "The bands have a gap of 3.01 eV, against a gap of 2.46 eV in r²SCAN. The 4f electrons of Pr are held in the core. That leaves out their moments, which would scatter the carriers, and their levels, which may lie in the gap and trap them.", "Within 0.3 eV of their top, the valence bands have maxima at Γ (one valley, shared by 2 bands), at Γ (one valley, 0.12 eV lower) and at a point near k = (0.23, 0, 0.9) (6 valleys, 0.12 eV lower). Here k is in the reciprocal axes of the conventional cell. Valleys with a barrier of under 15 meV between them count as one. Where two bands cross, the interpolation can make the crossing look like a valley.", "These bands leave out spin–orbit coupling, which our DFT code can't give with the PAW files that we made to hold 4f in the core. It would change the coefficient wherever it splits or moves a band's edge, and may well split the holes', which several bands share. In VASP's r²SCAN, the bands have a gap of 2.42 eV with it, and a gap of 2.48 eV without.", "The sums count the calculated bands' states within 1.2 eV of the band edges, with BoltzTraP2's limit on the Fermi function's argument (fd._FD_XMAX) set to 60. For the second set, our script finds the mean squared velocity at each energy in bins of 0.005 meV, on up to eight randomly shifted k-meshes.", "BoltzTraP2 interpolated the bands from 1,463 k-points that symmetry leaves distinct, and misses further points near the edges by about 1 meV. The crystal's lattice planes lie up to 8.1 Å apart, so each k-point near a band edge was put on a line of 16 across the zone, at right angles to those planes. As a check, the sums were repeated with lines of half as many, and with a Fourier series that is smoother from one line to the next, each time with other random shifts. That changes the given tables of Seebeck coefficients and conductivities by 4% or less, with a coefficient's size taken as at least 86 μV/K and at most 500.", "The highest power factor is sought among the dopings of 10¹⁷ to 10²¹ per cm³ that give the coefficient the carriers' own sign, and leave the Fermi level within 0.5 eV of the gap. At 300, 600 and 900 K it is still rising at one of those limits. At 300 K its coefficient is under 100 μV/K in size, so the carriers' own conduction of heat would leave a poor thermoelectric."]}, "run_times": {"this_property": ["Our DFT code, r²SCAN single point, 2 runs (4 atoms): 6 s (81 k-points) and 9 s (392 k-points) on 4 vCPUs (Intel Xeon).", "Our DFT code, r²SCAN single point with band energies, 7 runs (4 atoms, 81 k-points): from 6 s (bands at 50 k-points) to 25 s (bands at 175 k-points) on 4 vCPUs (Intel Xeon), summing to 80 s.", "Gaussian-process model of a hybrid's correction to the bands, 3 runs: 1 to 2 s each on 4 vCPUs (AMD EPYC), summing to 5 s.", "Our DFT code, HSE06 single point with band energies, 2 runs (4 atoms, 49 k-points, light settings): 60 s (bands at 28 k-points) and 78 s (bands at 20 k-points) on 16 vCPUs.", "Our DFT code, r²SCAN single point with band energies, 5 runs (4 atoms, 81 k-points): from 12 s to 13 s (both of those: bands at 236 k-points) on 16 vCPUs (Intel Xeon), summing to 61 s.", "BoltzTraP2, band interpolation and Boltzmann transport, 3 runs (4 atoms, 4 bands): from 19 s to 29 s (both of those: 1,463 irreducible k-points) on 4 vCPUs (AMD EPYC), summing to 68 s.", "BoltzTraP2, band interpolation and search for valleys (4 atoms, 4 bands, 291 irreducible k-points): 7 s on 4 vCPUs (AMD EPYC).", "Together these used 65 vCPU-minutes."]}}